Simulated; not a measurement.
{"formula": "Hf3Co4P4", "space_group": "Immm", "property": "electric field gradients and quadrupole couplings", "method": {"name": "r²SCAN", "program": "dft", "known_error": "In our tests on 74 crystals, none a known magnet or with a U, 83 quadrupole couplings lay typically 10% from the measured ones, but small ones can be far off, and in four salts with nearly degenerate d orbitals Fe's Mössbauer splittings were mostly 1.6 to 3 times too large."}, "notes": ["The gradients are for atoms at rest. Vzz is the tensor's principal value of largest size. A coupling is the size of eQVzz/h, for the isotope's tabulated quadrupole moment Q (Stone, IAEA, INDC(NDS)-0833, 2021). A site's number counts its element's sites in the structure's order.", "Spin–orbit coupling is left out, which can move the gradients at and beside Hf. In our tests it moved some heavy elements' by next to nothing, and Bi's in Bi₂Se₃ by over half.", "The gradients are those of the magnetic state, whose order, uneven filling of the orbitals or slight distortion can give a site a gradient or an asymmetry that the structure's symmetry forbids. Where it makes a site's atoms differ, the largest is given. An NQR line leaves out the hyperfine field of that order, which would split it.", "The remaining notes are on the crystal's structure and ground state.", "r²SCAN puts the magnetic metals Cr, Fe and Co too low in energy beside many of their compounds, so one that has been made can seem unstable, most of all where that element is among its competing phases."], "caution": "The crystal's structure or ground state is in some doubt; see the notes after the results.", "values": {"sites": {"Hf1": {"Vzz_1e21_V_per_m2": -11.1, "asymmetry": 0.78, "isotope": "177Hf", "quadrupole_coupling_size_MHz": 908, "highest_NQR_line_MHz": 182}, "Hf2": {"Vzz_1e21_V_per_m2": -10.1, "asymmetry": 0.4, "isotope": "177Hf", "quadrupole_coupling_size_MHz": 823, "highest_NQR_line_MHz": 173}, "Co": {"Vzz_1e21_V_per_m2": 1.87, "asymmetry": 0.79, "Vzz_axis": "towards a neighbouring P", "isotope": "59Co", "quadrupole_coupling_size_MHz": 19.0, "highest_NQR_line_MHz": 3.79}, "P1": {"Vzz_1e21_V_per_m2": 3.83, "asymmetry": 0.61}, "P2": {"Vzz_1e21_V_per_m2": 2.42, "asymmetry": 0.06}}}, "structure": {"cell": {"a": 3.691, "b": 6.385, "c": 12.139}, "sites": [["Hf", "2a", 0, 0, 0], ["Hf", "4j", 0.5, 0, 0.376], ["Co", "8l", 0, 0.2999, 0.3242], ["P", "4h", 0, 0.207, 0.5], ["P", "4i", 0, 0, 0.2163]], "relaxed_in": "r²SCAN", "starting_structure": "a calculated one from the Alexandria database"}, "ground_state": {"method": "r²SCAN", "program": "dft", "energy_above_hull_meV_per_atom": 71, "magnetic_order": "antiferromagnetic"}, "notes_on_the_results": {"notes": ["By Löwdin's projections, Co's d orbitals hold 8.04 electrons, and dxy + dx²−y² − (dxz + dyz)/2 − dz² is +0.06, with z along the axis of Vzz. These counts move charge from anions to cations, so they compare only between sites with like neighbours, and to about 0.03 electron. A positive imbalance makes Vzz more positive, but uneven p orbitals, which aren't counted, often outweigh it.", "At Hf1, Hf2, P1 and P2, a coarser mesh of k-points may change the gradient by up to a quarter, or by 0.04 × 10²¹ V/m² where it is small.", "The remaining notes are on the crystal's structure and ground state.", "DFT often gives a metal weak moments that the real one lacks, so this one's may not be real."]}, "run_times": {"this_property": ["r²SCAN single point with electric field gradients, 2 runs (22 atoms, spin-polarised): 1.7 min (300 k-points) and 2.8 min (672 k-points) on 16 vCPUs (AMD EPYC).", "r²SCAN single point (22 atoms, 324 k-points, spin-polarised): 2.8 min on 16 vCPUs (AMD EPYC).", "Together these used 1.9 vCPU-hours."]}}